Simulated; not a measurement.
{"formula": "Ca3LaAg2", "space_group": "Pmc2_1", "property": "relaxed structure and formation energy", "method": {"name": "r²SCAN", "program": "dft", "known_error": "On alloys and other crystals with few anions or none in our tests, it missed measured formation enthalpies by 0.05 eV per atom and volumes by 1.5% on average. Its competing phases and elements may have used any of our builds. Put on one zero, their energies agreed within 0.13 meV per atom in nine of ten, but about one magnetic run in fifty ended in another state."}, "notes": ["A learned potential took the relaxation's first steps, and DFT finished it. No distortion of lower symmetry was looked for, except any that an order of spins or orbitals brings, so the crystal may be unstable against one.", "The hull is built from a list of measured and predicted phases of these elements, in the same method. Most of those were relaxed by a learned potential and then loosely by DFT, which in a few left the potential's cell as it was.", "In our tests the cohesive energies of 22 transition metals missed by 0.4 eV per atom on average, and a compound carries its elements' errors in proportion.", "The states at the Fermi level are averaged over about 0.1 eV.", "A label such as Ca1 counts that element's sites, in the structure's order.", "The formation energy is relative to fcc Ca, double hcp La and fcc Ag.", "Our list of phases has no other structure of this formula, so none was compared."], "caution": "Some of these results are doubtful; see the notes after them.", "structure": {"cell": {"a": 4.989, "b": 9.767, "c": 7.555}, "sites": [["Ca", "2a", 0, 0.0776, 0], ["Ca", "2a", 0, 0.3174, 0.3774], ["Ca", "2b", 0.5, 0.1755, 0.6714], ["La", "2b", 0.5, 0.428, 0.0442], ["Ag", "2a", 0, 0.3666, 0.7819], ["Ag", "2b", 0.5, 0.1391, 0.2657]], "relaxed_in": "r²SCAN", "before_relaxation": {"source": "a calculated one from the Alexandria database", "space_group": "Pmc2_1", "cell": {"a": 5.074, "b": 9.711, "c": 7.498}, "sites": [["Ca", "2a", 0, 0.0752, 0], ["Ca", "2a", 0, 0.3157, 0.3779], ["Ca", "2b", 0.5, 0.1788, 0.6767], ["La", "2b", 0.5, 0.432, 0.0516], ["Ag", "2a", 0, 0.368, 0.7876], ["Ag", "2b", 0.5, 0.138, 0.2654]]}}, "values": {"formation_energy_eV_per_atom": -0.177, "energy_above_hull_meV_per_atom": 47, "cohesive_energy_eV_per_atom": 2.83, "band_gap_eV": 0.0, "states_at_fermi_level_per_eV_per_atom": 1.02, "unenhanced_sommerfeld_coefficient_mJ_per_K2_per_mol_of_atoms": 2.41, "density_g_per_cm3": 4.28, "volume_Å3_per_atom": 30.68, "magnetic_order": "ferromagnetic", "kind_of_order_is_decided_in_this_method": false, "net_moment_μB_per_formula_unit": 0.19, "dimensions_of_bonding": 3, "is_polar": true, "nearest_neighbours_Å": {"Ca–Ag": 3.09, "La–Ag": 3.24}, "neighbours": {"Ca1": "5 Ag (2 at 3.26, 1 at 3.27 and 2 at 3.72 Å) and 8 Ca at 3.65 to 4.07 Å", "Ca2": "4 Ag (1 at 3.09, 2 at 3.16 and 1 at 3.17 Å), 4 Ca (2 at 3.62, 1 at 3.69 and 1 at 3.97 Å) and 4 La (2 at 3.70 and 2 at 3.74 Å)", "Ca3": "4 Ag (1 at 3.09, 1 at 3.15 and 2 at 3.23 Å), 6 Ca (2 at 3.62, 2 at 3.65 and 2 at 3.74 Å) and 2 La at 3.74 and 3.99 Å", "La": "5 Ag (2 at 3.24, 1 at 3.28 and 2 at 3.67 Å), 6 Ca (2 at 3.70, 3 at 3.74 and 1 at 3.99 Å) and 2 La at 4.03 Å", "Ag1": "5 Ca at 3.09 to 3.27 Å and 4 La (2 at 3.24 and 2 at 3.67 Å)", "Ag2": "8 Ca (6 at 3.09 to 3.26 and 2 at 3.72 Å) and 1 La at 3.28 Å"}, "lowest_mixture_of_other_formulas": [{"formula": "Ca5Ag3", "space_group": "I4/mcm", "share_of_atoms": 0.762, "formation_energy_eV_per_atom": -0.257, "structure_is_from": "the Materials Project"}, {"formula": "La", "share_of_atoms": 0.143}, {"formula": "CaLaAg2", "space_group": "Fm-3m", "share_of_atoms": 0.095, "formation_energy_eV_per_atom": -0.302, "structure_is_from": "the Materials Project"}], "energy_above_that_mixture_meV_per_atom": 47}, "notes_on_the_results": {"notes": ["The magnetic order is undecided, since the lowest states are too close to rank with confidence. DFT often gives a metal weak moments that the real one lacks, so this one's may not be real."]}, "run_times": {"relaxation_and_ground_state": ["The learned potential PET-MAD, first guess at the structure, which DFT may not use (12 atoms): 9 s on 4 vCPUs (AMD EPYC).", "r²SCAN single point, 5 runs (12 atoms): from 25 s (96 k-points, light settings) to 83 s (96 k-points, spin-polarised, light settings) on 4 vCPUs (AMD EPYC), summing to 5.3 min.", "r²SCAN single point, 6 runs: from 16 s (12 atoms, 240 k-points) to 1.7 min (12 atoms, 240 k-points, spin-polarised) on 16 vCPUs (AMD EPYC), summing to 6.0 min.", "r²SCAN relaxation, 2 runs (12 atoms, 108 k-points, spin-polarised, 7 steps): 97 s to 2.0 min each on 16 vCPUs (AMD EPYC).", "r²SCAN single point with band energies (12 atoms, 240 k-points, bands at 137 k-points, spin-polarised): 8.3 min on 16 vCPUs (Intel Xeon).", "Together these used 5.2 vCPU-hours."]}}